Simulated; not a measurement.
{"formula": "TiVAs", "space_group": "Pnma", "property": "plasma frequency and Fermi velocity", "method": {"name": "r²SCAN", "program": "The DFT code and BoltzTraP2 26.3.1", "known_error": "In our tests on 28 metals, its plasma frequencies missed the measured ones by 13% in the median and were mostly too high, most of all in the magnets Fe and FeSn, at 1.7 and 2.6 times the measured."}, "notes": ["BoltzTraP2 interpolated the bands from 1350 irreducible k-points. The sums over the Fermi surface are at 300 K, without spin–orbit coupling. The plasma frequency is Drude's, unscreened. All electrons are taken to have one mean free path λ, which isn't calculated. Correlations that make electrons heavier are left out."], "values": {"plasma_frequency_eV": 2.57, "rms_fermi_velocity_1e5_m_per_s": 2.87, "resistivity_times_mean_free_path_1e-16_ohm_m2": 23.1, "lowest_plasma_frequency_eV": 2.33, "highest_plasma_frequency_eV": 2.69, "resistivity_times_mean_free_path_along_best_axis_1e-16_ohm_m2": 21.1, "resistivity_times_mean_free_path_along_worst_axis_1e-16_ohm_m2": 26.6}, "structure": {"cell": {"a": 6.502, "b": 3.437, "c": 7.889}, "sites": [["Ti", "4c", 0.0522, 0.25, 0.1671], ["V", "4c", 0.1289, 0.25, 0.5583], ["As", "4c", 0.2467, 0.25, 0.8596]], "relaxed_in": "r²SCAN", "starting_structure": "a calculated one from the Open Quantum Materials Database"}, "ground_state": {"method": "r²SCAN", "program": "dft", "energy_above_hull_meV_per_atom": 0, "magnetic_order": "none"}, "notes_on_the_results": {"notes": ["The plasma frequency is 2.69 eV along c, 2.67 along a and 2.33 along b, with a root mean square of 2.57. On their own k-mesh, these sums have 0.45 states per eV and atom at the Fermi level.", "The resistivity times λ is 21.1 × 10⁻¹⁶ Ω m² along a, 22.2 along c and 26.6 along b, with a harmonic mean of 23.1."]}, "run_times": {"this_property": ["r²SCAN single point with band energies, 7 runs (12 atoms, 270 k-points): from 10 s (bands at 84 k-points) to 40 s (bands at 1,350 k-points) on 16 vCPUs, summing to 2.1 min.", "BoltzTraP2, band interpolation and Boltzmann transport, 4 runs (12 atoms, 8 bands): from 3 s (84 irreducible k-points) to 9 s (1,350 irreducible k-points) on 4 vCPUs (AMD EPYC), summing to 18 s.", "Together these used 34 vCPU-minutes."]}}